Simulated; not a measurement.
{"material": "amorphous Zr₃₆Hf₂₃Al₂₂Si₁₉ oxynitride with 37% N", "family": "amorphous high-κ oxides", "design": {"base": "Zr", "second": "Si", "second_percent": 19, "third": "Hf", "third_percent": 23, "fourth": "Al", "fourth_percent": 22, "nitrogen": 37}, "nominal_atomic_percent": {"Al": 8.48, "Hf": 8.86, "N": 22.74, "O": 38.72, "Si": 7.32, "Zr": 13.87}, "method": "One cell of this glass, which learned potentials quenched from the melt and DFT then relaxed. One cell's values scatter about the glass's. Springs kept the hot anions from pairing. So fast a quench leaves more disorder than a real glass has, and the composition may really crystallise or unmix. VASP then calculated the cells in r²SCAN+rVV10 at one k-point, without spin. A cell counts as relaxed if no force is over 0.15 eV/Å. A learned potential proposes how the ions follow a strain or a field, and directions in which it slides are pinned. That can leave one cell's modulus a fifth too high. The moduli are Voigt's averages, an upper bound. Neighbours are counted within 1.32 times the cation's usual distance to its three nearest anions, and their means are over the cations. The mean bond length averages each kind of bond's median. The formation energy is from the elements' crystals and molecules, whose runs had their own cutoff and k-meshes, with no correction. The electrons' responses are plain r²SCAN's. The spectrum is of independent electrons on a finer mesh, with the empty bands raised by HSE06's shift. Tauc's line is fitted where α is 30,000 to 200,000 per cm, and no gap is given where it ends well below the cells' lowest transitions. The index is at 633 nm, from ε∞ in a finite field, with that spectrum's dispersion.", "check_against_measurements": {"summary": "Against measurements on dense films and bulk glasses of oxides and oxynitrides, this method's mean error, and its root-mean-square error in a change, were: density 1% low and 5% (45 cases); Young's modulus 18% low and 21% (29 cases); index 1% high and 3% (34 cases); dielectric constant κ 3% low and 37% (76 cases); Tauc gap 13% low and 23% (31 cases, and 1 with no value). Over amorphous materials of all sorts, they were 1% high and 2% for 50 bond lengths, and 1% high and 13% for 53 coordination numbers. No formation energy or thermal conductivity was compared.", "properties": {"density": {"bar": "met", "least_change_taken_as_resolved": "12%"}, "Young's modulus": {"bar": "missed, with an error in a change of 21% (23% among films), against a bar of 11% and 64% for predicting no change", "least_change_taken_as_resolved": "26%"}, "refractive index": {"bar": "missed, with an error in a change of 4.1% among films, against a bar of 3.5% and 19% for predicting no change", "least_change_taken_as_resolved": "7%"}, "dielectric constant κ": {"bar": "missed, with an error in a change of 37% (45% among films), against a bar of 15% and 90% for predicting no change", "least_change_taken_as_resolved": "57%"}, "Tauc gap": {"bar": "missed, with an error in a change of 23%, against a bar of 9% and 39% for predicting no change", "least_change_taken_as_resolved": "26%"}, "mean bond length": {"bar": "missed, with an error in a change of 2.7% among films, against a bar of 2% and 22% for predicting no change", "least_change_taken_as_resolved": "4%"}, "mean coordination number": {"bar": "missed, with an error in a change of 13% (15% among films), against a bar of 10% and 69% for predicting no change", "least_change_taken_as_resolved": "17%"}}}, "known_limit": "In the comparison with measurements, five of nine films with much La or Zr had a calculated κ of 1.6 to 1.8 times the measured one, though two of LaLuO₃ had a third too little. So a rise in κ that comes from adding either may not be real.", "atoms_in_the_cell": {"Al": 9, "Hf": 9, "N": 23, "O": 39, "Si": 7, "Zr": 14}, "density_g_per_cm3": 5.757, "youngs_modulus_gpa": 143.01, "mean_coordination": 5.205, "mean_bond_length_angstrom": 2.026, "formation_energy_ev_per_atom": -2.677, "bulk_modulus_gpa": 129.013, "shear_modulus_gpa": 54.366, "failures": [], "structure_from_the_learned_potential": {"cubic_cell_side_angstrom": 10.73, "positions_angstrom": {"Al": [[4.294, 8.454, 4.244], [9.518, 7.892, 9.767], [4.351, 1.809, 7.914], [0.903, 6.393, 9.189], [3.749, 1.895, 0.184], [6.686, 8.736, 9.185], [1.622, 7.629, 1.215], [2.092, 3.395, 9.135], [6.089, 2.435, 4.54]], "Hf": [[8.939, 6.789, 6.716], [8.99, 0.979, 9.662], [3.574, 3.942, 6.056], [10.699, 2.557, 1.534], [7.205, 8.773, 2.971], [5.677, 7.068, 6.589], [6.318, 5.33, 3.948], [8.55, 2.304, 6.254], [7.63, 6.249, 0.869]], "N": [[2.501, 7.038, 8.576], [7.457, 4.424, 10.086], [7.679, 3.513, 4.701], [10.054, 4.308, 3.155], [7.307, 1.425, 0.292], [5.236, 3.076, 6.948], [9.378, 0.396, 6.16], [9.948, 6.64, 8.48], [4.866, 3.855, 4.257], [7.156, 10.572, 8.697], [2.169, 3.626, 4.588], [3.789, 1.047, 3.921], [1.617, 9.525, 1.311], [10.486, 2.852, 6.296], [5.068, 1.807, 9.647], [8.933, 2.067, 2.553], [7.738, 7.664, 10.174], [10.497, 9.666, 3.772], [5.134, 9.433, 2.836], [7.68, 9.356, 4.825], [0.745, 6.8, 2.613], [7.29, 4.388, 2.254], [6.253, 1.454, 2.856]], "O": [[4.998, 6.874, 4.519], [10.312, 6.2, 5.315], [5.541, 5.635, 0.46], [1.473, 10.052, 7.998], [9.883, 9.632, 9.912], [8.216, 2.39, 8.27], [4.989, 8.161, 8.611], [2.117, 7.778, 6.116], [9.965, 8.492, 5.989], [4.158, 3.23, 1.245], [9.751, 2.83, 10.473], [7.289, 8.191, 7.361], [9.614, 5.531, 0.725], [6.7, 1.214, 5.711], [1.12, 4.3, 1.361], [0.816, 4.594, 9.282], [3.165, 9.954, 9.772], [2.11, 1.942, 10.279], [0.483, 7.456, 10.581], [10.394, 0.635, 0.71], [8.385, 4.753, 7.434], [5.798, 5.812, 8.245], [1.654, 5.101, 6.696], [8.139, 10.299, 1.976], [1.673, 0.105, 5.445], [1.526, 1.699, 2.518], [6.649, 6.88, 2.594], [8.848, 7.918, 1.956], [2.608, 8.703, 3.797], [3.294, 7.339, 0.619], [4.026, 0.57, 1.36], [7.195, 6.184, 5.623], [5.731, 9.807, 10.622], [0.06, 1.207, 8.785], [4.516, 0.129, 7.407], [3.535, 4.39, 9.419], [2.646, 2.492, 7.621], [4.821, 8.896, 5.972], [3.93, 5.892, 6.564]], "Si": [[8.497, 3.58, 3.193], [4.908, 0.428, 2.834], [7.673, 1.137, 1.954], [0.022, 5.366, 1.972], [6.215, 0.559, 9.972], [9.322, 9.771, 5.144], [2.446, 6.466, 7.001]], "Zr": [[4.302, 6.161, 9.694], [1.945, 10.698, 3.526], [3.246, 2.913, 3.113], [0.712, 7.828, 4.507], [3.919, 9.263, 0.789], [1.181, 10.616, 9.996], [6.623, 3.983, 8.194], [9.379, 4.468, 9.333], [3.274, 9.24, 7.762], [10.125, 9.461, 1.721], [6.186, 3.569, 0.737], [6.551, 10.209, 6.592], [0.376, 4.3, 5.111], [0.594, 1.011, 6.805]]}}, "structure_relaxed_by_dft": {"cubic_cell_side_angstrom": 10.718, "positions_angstrom": {"Al": [[4.281, 8.447, 4.238], [9.518, 7.892, 9.755], [4.35, 1.806, 7.875], [0.9, 6.379, 9.195], [3.762, 1.91, 0.161], [6.685, 8.721, 9.168], [1.635, 7.62, 1.231], [2.091, 3.389, 9.111], [6.069, 2.449, 4.568]], "Hf": [[8.91, 6.787, 6.716], [9.003, 0.974, 9.646], [3.554, 3.941, 6.032], [10.682, 2.568, 1.535], [7.188, 8.749, 2.964], [5.665, 7.051, 6.58], [6.295, 5.328, 3.942], [8.531, 2.302, 6.254], [7.631, 6.247, 0.877]], "N": [[2.5, 7.031, 8.577], [7.444, 4.393, 10.083], [7.67, 3.521, 4.704], [10.049, 4.282, 3.132], [7.304, 1.413, 0.292], [5.245, 3.062, 6.89], [9.381, 0.401, 6.153], [9.937, 6.624, 8.474], [4.834, 3.86, 4.24], [7.159, 10.563, 8.675], [2.145, 3.659, 4.565], [3.761, 1.071, 3.9], [1.615, 9.519, 1.317], [10.468, 2.847, 6.305], [5.076, 1.813, 9.605], [8.921, 2.058, 2.555], [7.741, 7.662, 10.171], [10.48, 9.654, 3.77], [5.118, 9.448, 2.835], [7.662, 9.336, 4.82], [0.763, 6.782, 2.625], [7.293, 4.403, 2.263], [6.244, 1.482, 2.855]], "O": [[4.989, 6.871, 4.514], [10.282, 6.199, 5.309], [5.547, 5.608, 0.462], [1.462, 10.032, 8.004], [9.887, 9.629, 9.884], [8.224, 2.399, 8.273], [4.988, 8.153, 8.592], [2.113, 7.759, 6.115], [9.942, 8.486, 5.992], [4.17, 3.246, 1.219], [9.752, 2.821, 10.466], [7.284, 8.171, 7.362], [9.608, 5.505, 0.732], [6.708, 1.195, 5.689], [1.166, 4.291, 1.39], [0.819, 4.584, 9.279], [3.17, 9.945, 9.763], [2.121, 1.948, 10.261], [0.484, 7.44, 10.591], [10.37, 0.634, 0.713], [8.356, 4.756, 7.438], [5.791, 5.8, 8.236], [1.649, 5.078, 6.689], [8.119, 10.276, 1.986], [1.686, 0.085, 5.455], [1.506, 1.683, 2.507], [6.602, 6.874, 2.571], [8.835, 7.892, 1.971], [2.599, 8.686, 3.788], [3.308, 7.337, 0.628], [4.04, 0.589, 1.333], [7.185, 6.171, 5.615], [5.73, 9.797, 10.599], [0.079, 1.221, 8.78], [4.516, 0.129, 7.384], [3.541, 4.378, 9.385], [2.643, 2.485, 7.6], [4.801, 8.882, 5.96], [3.927, 5.887, 6.562]], "Si": [[8.486, 3.568, 3.201], [4.893, 0.456, 2.825], [7.662, 1.131, 1.956], [0.04, 5.358, 1.975], [6.218, 0.563, 9.946], [9.304, 9.762, 5.135], [2.438, 6.445, 7.007]], "Zr": [[4.308, 6.155, 9.693], [1.94, 10.682, 3.525], [3.2, 2.948, 3.07], [0.706, 7.81, 4.516], [3.937, 9.26, 0.785], [1.196, 10.616, 10.001], [6.598, 3.967, 8.192], [9.365, 4.453, 9.319], [3.258, 9.225, 7.745], [10.107, 9.463, 1.717], [6.206, 3.542, 0.778], [6.522, 10.195, 6.583], [0.348, 4.296, 5.112], [0.599, 1.005, 6.803]]}}, "run_times": ["melt and quench on the learned potential PET-MAD-S 1.6 (with VASP's single points, to correct its pressure), 6 runs (96 to 104 atoms): 5,432 to 6,965 s each on 4 vCPUs (AMD EPYC).", "r²SCAN+rVV10 relaxation in VASP, 6 runs (96 to 104 atoms): 386 to 757 s each on 16 vCPUs (AMD EPYC).", "r²SCAN response to a field in VASP, 4 runs (96 to 101 atoms): 1,363 to 2,137 s each on 16 vCPUs (AMD EPYC, Intel Xeon).", "r²SCAN+rVV10 force constants in VASP, 4 runs (96 to 101 atoms): 455 to 682 s each on 16 vCPUs (AMD EPYC, Intel Xeon).", "r²SCAN+rVV10 elastic constants in VASP, 6 runs (96 to 104 atoms): 708 to 1,159 s each on 16 vCPUs (AMD EPYC, Intel Xeon).", "HSE06 levels in VASP, 4 runs (96 to 101 atoms): 198 to 301 s each on 16 vCPUs (AMD EPYC, Intel Xeon).", "r²SCAN optical spectrum in VASP, 4 runs (96 to 101 atoms): 498 to 830 s each on 16 vCPUs (AMD EPYC, Intel Xeon)."]}